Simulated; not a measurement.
{"formula": "Zr3Ni4Bi2Sb2", "space_group": "I-42m", "property": "quasiparticle band gap", "method": {"name": "G₀W₀ from r²SCAN with the DFT code's correction for the incomplete basis, without phonons or spin–orbit coupling, but for the values that name the coupling", "program": "The DFT code, with the basis correction from", "known_error": "In our tests on 9 compounds of Fe, Co or Ni, G₀W₀ from r²SCAN with the basis correction and the self-energy's diagonal alone missed 9 measured band gaps by 0.3 eV on average (by 35% in the median) and by 0.4 at worst, and was too wide in 8 and too narrow in 1. Spin–orbit coupling was included in 7 of those tests. In our tests on nine simple compounds of Tl, Pb or Bi, with an extrapolated basis, G₀W₀ from r²SCAN was 0.3 eV too wide on average with spin–orbit coupling."}, "notes": ["If the gap lies between d levels of Ni, it is among the least sure in GW, and can change by over 0.5 eV with the functional that GW starts from.", "For the gap with spin–orbit coupling, each band edge is moved as the coupling moves it in r²SCAN.", "Coordinates of k are in the reciprocal axes of the conventional cell."], "structure": {"cell": {"a": 6.12, "c": 12.205}, "sites": [["Zr", "2a", 0, 0, 0], ["Zr", "4d", 0, 0.5, 0.25], ["Ni", "8i", 0.2379, 0.2379, 0.1334], ["Bi", "4c", 0, 0.5, 0], ["Sb", "4e", 0, 0, 0.2619]], "relaxed_in": "r²SCAN", "starting_structure": "a calculated one from the Open Quantum Materials Database"}, "values": {"band_gap_eV": 0.7, "gap_type": "indirect", "valence_top_at": "zone-boundary point k = (0.5, 0.5, 0)", "conduction_bottom_at": "zone-boundary point k = (0, 0, 1)", "least_direct_gap_eV": 1.26, "least_direct_gap_at": "Γ", "numerical_error_eV": 0.25, "quasiparticle_weight_at_valence_top": 0.75, "quasiparticle_weight_at_conduction_bottom": 0.72, "gap_between_the_same_states_in_r²SCAN_eV": 0.58, "gap_between_the_same_states_with_bare_exchange_eV": 2.4, "band_gap_with_spin_orbit_eV": 0.69, "least_direct_gap_with_spin_orbit_eV": 1.23}, "ground_state": {"method": "r²SCAN", "program": "dft", "energy_above_hull_meV_per_atom": 0, "band_gap_eV": 0.58, "band_gap_with_spin_orbit_eV": 0.57, "magnetic_order": "none"}, "notes_on_the_results": {"notes": ["On 64 k-points, with the screening and the empty bands cut off at 100 eV, G₀W₀'s gap is an unconverged 1.04 eV between the final edge states. Extrapolating the mesh, from 32 and 64 points, changes that by 0.00 eV. The DFT code's own correction for the incomplete basis, taken from two further runs on that finer mesh, one without it and one with it and with the program's own choice of bands and screening cutoff, changes it by −0.33 eV. The numerical error is about ±0.25 eV, mostly from the basis. The basis's share of that error isn't measured for this crystal, but is taken as 40% of the correction, and at least 0.25 eV.", "The compact d levels of Ni converge very slowly with the basis in GW, so where they form a band edge, the gap rests on the DFT code's correction for that basis, and may be off by a few tenths of an eV.", "As is usual, this G₀W₀ takes only the self-energy's diagonal, and linearises the quasiparticle equation. The weights Z are from the runs without the basis correction.", "The DFT code gives the quasiparticle levels and their correction for the basis, and our own scripts extrapolate them in k-points and interpolate them onto a denser mesh of k-points."]}, "run_times": {"this_property": ["G₀W₀@r²SCAN quasiparticle energies with their ground state, 2 runs (11 atoms, 603 bands, 100 eV screening cutoff): 16 s (32 k-points) and 45 s (4×4×4 k-mesh) on 16 vCPUs (AMD EPYC).", "r²SCAN single point with band energies, 2 runs (11 atoms, 5×5×5 k-mesh): 12 s (bands at 1 k-point) and 16 s (bands at 10 k-points) on 4 vCPUs (AMD EPYC).", "G₀W₀@r²SCAN quasiparticle energies without the basis correction, with their ground state (11 atoms, 4×4×4 k-mesh, 603 bands, 100 eV screening cutoff): 46 s on 16 vCPUs (Intel Xeon).", "G₀W₀@r²SCAN quasiparticle energies with the basis correction, with their ground state (11 atoms, 4×4×4 k-mesh, 403 bands, 100 eV screening cutoff): 50 s on 16 vCPUs (Intel Xeon).", "r²SCAN+SOC single point with band energies (11 atoms, 75 k-points, with a search for the band edges over many further k-points): 20 s on 16 vCPUs (AMD EPYC).", "Together these used 49 vCPU-minutes."]}}